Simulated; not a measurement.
{"formula": "Bi2S6O21", "space_group": "P-1", "property": "point defect", "of": {"defect": "Sn on Bi's site", "site": ["Bi", "2i", 0.0906, 0.0944, 0.2668]}, "method": {"name": "r²SCAN+rVV10 supercell at one k-point, searched from several starting structures in PBEsol, relaxed in VASP, given its energies by single points in our DFT code, corrected for its size, and set against HSE06's band edges", "program": "VASP 6.6.1 for the supercells' structures, with our DFT code for their energies, our DFT code for the band edges and the permittivity, and pydefect 0.10.1 for the correction", "known_error": "Twenty donors' levels were 0.15 eV from measured ones on average, but the seven deeper than 0.1 eV were 0.4 off and the worst 1.4; formation energies were 0.5 eV off for Schottky and Frenkel pairs, nearly all in halides, and a like calculation of neutral oxygen vacancies was 0.8 eV off. All those tests but the oxygen vacancies' had VASP's energies for the supercells, and not our DFT code's. The cells weren't relaxed again in our DFT code, which would usually change the energies only slightly. A capture's relaxation and emission peak are more sensitive to that."}, "notes": ["Only the nearest neighbours are listed, so longer bonds may be left out. In such a compound of Bi, HSE06's gap may be too wide as well as too narrow, and the levels' depths err with it. The edges' error also passes into the formation energies of charged states, and of those with a shallow or localised carrier.", "The remaining notes are on the crystal's structure and ground state.", "A crystal with this formula and space group has been made, but this one began from another, predicted structure, and needn't have the same arrangement of atoms.", "Without spin–orbit coupling, a wide gap in r²SCAN+rVV10 of an oxide of Bi is typically within about 10% of the measured edge of absorption.", "With spin–orbit coupling a gap in r²SCAN+rVV10 is usually too narrow, so it needn't be nearer the real one than the gap without."], "caution": "Some of these results are doubtful; see the notes after them.", "structure": {"cell": {"a": 6.54, "b": 10.185, "c": 11.474, "alpha": 91.13, "beta": 97.35, "gamma": 94.39}, "sites": [["Bi", "2i", 0.0906, 0.0944, 0.2668], ["Bi", "2i", 0.3416, 0.4136, 0.7239], ["S", "2i", 0.0838, 0.8098, 0.4493], ["S", "2i", 0.1296, 0.446, 0.2349], ["S", "2i", 0.1658, 0.1698, 0.9296], ["S", "2i", 0.2218, 0.6736, 0.9089], ["S", "2i", 0.4247, 0.0672, 0.7746], ["S", "2i", 0.4673, 0.702, 0.5419], ["O", "2i", 0.0169, 0.5118, 0.6894], ["O", "2i", -0.0118, 0.0975, 0.8615], ["O", "2i", 0.0052, 0.4216, 0.1068], ["O", "2i", 0.029, 0.7978, 0.5672], ["O", "2i", 0.0706, 0.2474, 0.6423], ["O", "2i", 0.166, 0.9414, 0.4234], ["O", "2i", 0.1878, 0.7776, 0.8245], ["O", "2i", 0.1698, 0.165, 0.0545], ["O", "2i", 0.2127, 0.3225, 0.2698], ["O", "2i", 0.2107, 0.302, 0.8885], ["O", "2i", 0.2477, 0.7121, 0.0296], ["O", "2i", 0.2681, 0.7153, 0.4406], ["O", "2i", 0.2396, 0.0076, 0.7032], ["O", "2i", 0.2905, 0.5474, 0.2191], ["O", "2i", 0.3686, 0.5831, 0.8756], ["O", "2i", 0.381, 0.6272, 0.6325], ["O", "2i", 0.4115, 0.0191, 0.2044], ["O", "2i", 0.364, 0.0869, 0.9072], ["O", "2i", 0.4058, 0.3741, 0.5253], ["O", "2i", 0.4472, 0.1668, 0.4233], ["O", "2i", 0.5107, 0.803, 0.2637]], "relaxed_in": "r²SCAN+rVV10", "starting_structure": "a calculated one from the Alexandria database"}, "values": {"host_band_gap_eV": 6.02, "stable_charges": [1, -1], "transition_levels": [{"charges": "+1/-1", "above_valence_band_eV": 2.42, "below_conduction_band_eV": 3.59}], "formation_energy_with_fermi_level_at_valence_band_top_eV": {"+1": -1.03, "0": 1.5, "-1": 3.82}, "formation_energy_with_fermi_level_in_mid_gap_eV": 0.81, "growth_for_these_energies": {"favours_the_defect": "most", "chemical_potentials_from_elements_at_0_K_eV": {"Sn": -4.32, "Bi": -4.3}, "in_equilibrium_with": ["solid SO₃ from the Materials Project", "solid SO₂ from the Materials Project", "solid Sn(SO₄)₂ from the Materials Project"]}, "capture_of_a_carrier": {"charge_before": 0, "captures": "electron", "zero_phonon_line_eV": 3.71, "relaxation_energy_eV": 1.38, "mean_phonon_energy_meV": 75, "huang_rhys_factor": null, "classical_barrier_to_nonradiative_capture_eV": 0.99, "emission_peak_if_radiative_eV": 2.33, "emission_width_at_300_K_eV": 0.8}}, "ground_state": {"method": "r²SCAN+rVV10", "program": "our DFT code", "energy_above_hull_meV_per_atom": 0, "magnetic_order": "none"}, "notes_on_the_results": {"notes": ["Charges from +1 to −1 were calculated, in a supercell of 116 atoms whose images lie 11.7 Å apart. There, at one mean-value k-point, away from Γ, VASP relaxed ten defect structures with PBEsol, and then, with r²SCAN+rVV10, the best at each charge that the defect held. A relaxation stops, often at its first step in the second functional, once it is predicted to gain under 4 meV more in the first or 8 meV in the second, and that gain is counted. One that runs out of steps may have up to 50 meV left. The size correction (after Kumagai and Oba) uses a static permittivity of 10.0 to 16.1 by axis. Of two sites it is on the one that is lowest at a charge of −1, by 0.03 eV in PBEsol. Its other charges were started only there, and on another site its levels may differ.", "Aligned by the mean electrostatic potential, HSE06's valence-band top lies 0.75 eV below r²SCAN+rVV10's, and its conduction-band bottom 0.34 eV above r²SCAN+rVV10's, whose gap is 4.92 eV with the supercell's settings. These values leave out spin–orbit coupling, which narrows the ground state's gap by 1.12 eV. Unless it is said below, a deep level stays put while those edges move, so its depth changes by that edge's shift.", "The formation energies and levels are from single points in our DFT code with r²SCAN+rVV10, at the same k-point, on the structures that VASP relaxed: the perfect cell's and the defect's at charges of +1, 0 and −1. The elements' energies are our DFT code's too, as the chemical potentials are. The structures, the spins, the orbitals that decide which states count and the relaxation that follows a capture are VASP's. So are r²SCAN's own gap and band edges above, and the energy by which the perfect crystal traps a carrier, which therefore compares only roughly with the energies here.", "The level (+1/−1) takes more than one electron at once (negative U), and there the charge 0 lies 0.11 eV higher.", "At a charge of −1, it has 9 O at 2.46 to 2.88 Å, where Bi had 9 O at 2.39 to 2.80 Å. At a charge of +1, it has 7 O at 2.08 to 2.36 Å, where Bi had 9 O at 2.39 to 2.80 Å (of which 2 O are now 2.95 to 3.14 Å away), and lies 0.3 Å off the site.", "At a charge of 0 the defect can capture an electron from the conduction-band bottom, which frees 3.71 eV. The atoms then move, by 4.5 amu^½ Å in mass-weighted distance, and give 1.38 eV to phonons, so the emission peaks at 2.33 eV. Of that relaxation, 0.43 eV is the correction for the cell's size, mostly for the ions' polarisation beyond it. The motion and its forces are only those within the cell. By the forces that set off that motion, the phonons' mean energy is 75 meV, and so the Huang–Rhys factor is 18. That makes the band 0.75 eV wide at half its height in the cold, and 0.80 eV at 300 K. The two states' parabolas cross 0.99 eV up, which is the classical barrier to capture without light. Any error in HSE06's gap passes into these energies. This capture is at the level (0/−1), 2.31 eV above the valence-band top and 3.71 eV below the conduction-band bottom. That isn't among the levels above, since the state at a charge of 0 misses being stable by 0.11 eV where it comes nearest. In that state, with one unpaired electron and 52% of the atoms' spin on one Sn, it has 9 O at 2.27 to 2.97 Å, where Bi had 9 O at 2.39 to 2.80 Å. Stiff modes rule the phonons' mean energy, and far softer ones the atoms' motion, so that Huang–Rhys factor can't be trusted. The electron is taken from its band's edge, though by this method it first traps itself in this crystal, by 2.37 eV, which would lower the zero-phonon line by as much. In our tests in GaN, this method's emission peaks were 0.15 to 0.9 eV too low.", "O₂ is taken as no richer than at 1000 K and 1 bar, and all else is at 0 K. With the Fermi level less than 1.03 eV above the valence-band top, or less than 2.20 eV below the conduction-band bottom, its energy is below zero, so it would form until it had pushed the Fermi level back.", "The remaining notes are on the crystal's structure and ground state.", "The crystal's relaxation moved far from the starting structure.", "The crystal's strongest bonds, judged by their lengths, formed layers before its relaxation, and now form a three-dimensional network.", "The ground state's band edges weren't searched for again with spin–orbit coupling, so its gap with that may be too wide."]}, "run_times": {"this_property": ["Our DFT code, r²SCAN single point, 2 runs (58 atoms): 14 s (16 k-points) and 39 s (60 k-points) on 16 vCPUs (AMD EPYC).", "Our DFT code, r²SCAN single point with band energies, 2 runs (58 atoms, 16 k-points): 20 s (bands at 14 k-points) and 51 s (bands at 63 k-points) on 16 vCPUs (AMD EPYC).", "Our DFT code, HSE06 single point with band energies (58 atoms, 8 k-points, bands at 1 k-point): 5.6 min on 32 vCPUs (AMD EPYC).", "Our DFT code, r²SCAN single point with band energies (58 atoms, 32 k-points, bands at 4 k-points): 27 s on 16 vCPUs (AMD EPYC).", "Our DFT code, r²SCAN DFPT Γ-point phonons, permittivity and Born charges with their ground state (58 atoms, 16 k-points, further k-points of its own for the field's response): 5.2 min on 16 vCPUs (AMD EPYC).", "pydefect, finite-size charge corrections, 11 runs: 2 to 7 s each on 4 vCPUs (AMD EPYC), summing to 42 s.", "Our DFT code, r²SCAN+rVV10 single point, 4 runs (116 atoms, 1 k-point): from 49 s to 81 s (spin-polarised) on 4 vCPUs (Intel Xeon), summing to 3.9 min.", "Our DFT code, r²SCAN+rVV10 single point with band energies (58 atoms, 32 k-points, bands at 4 k-points): 75 s on 4 vCPUs (Intel Xeon).", "Its runs, timed or not, include those on the perfect crystal, and any on an element, but not those behind its hull of competing phases."]}}